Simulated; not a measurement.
{"formula": "Cs3Mg2Br7", "space_group": "I4/mmm", "property": "refractive index and optical absorption", "method": {"name": "r²SCAN+rVV10 by independent particles, moved to HSE06's gap, without excitons, local fields, phonons or spin–orbit coupling", "program": "dft", "known_error": "In our tests on 54 crystals with direct gaps over 1.2 eV, it missed the refractive index measured below the gap by 3% on average, while Abbe numbers were about a quarter too high, and absorption near the edge was often only half the measured."}, "notes": ["The onsets rest on HSE06's gap, which is too narrow in such halides, and leave out excitons, which lower a real edge and so take back part of that error. In our tests on five, that gap lay from 1.5 eV under the measured edge of absorption to 0.3 above it.", "The remaining notes are on the crystal's structure and ground state.", "The gap of a halide in r²SCAN+rVV10 is typically 25 to 35% too narrow, by our tests."], "caution": "Some of these results are doubtful; see the notes after them.", "structure": {"cell": {"a": 5.35, "c": 28.188}, "sites": [["Cs", "2a", 0, 0, 0], ["Cs", "4e", 0, 0, 0.1824], ["Mg", "4e", 0, 0, 0.4035], ["Br", "2b", 0, 0, 0.5], ["Br", "4e", 0, 0, 0.3099], ["Br", "8g", 0, 0.5, 0.0934]], "relaxed_in": "r²SCAN+rVV10", "starting_structure": "a calculated one from the Alexandria database"}, "values": {"refractive_index_at_long_wavelengths": 1.77, "electronic_permittivity": 3.15, "refractive_index_at_589_nm": 1.81, "birefringence_at_long_wavelengths": 0.003, "birefringence_at_589_nm": 0.004, "abbe_number": 35, "onset_of_direct_absorption_at_1_per_μm_eV": 4.74, "onset_above_band_gap_eV": 0.26, "onset_of_direct_absorption_at_10_per_μm_eV": 6.14, "direct_absorption_at_589_nm_per_μm": 0, "efficiency_of_an_ideal_solar_cell_0.5_μm_thick_by_direct_absorption_percent": 0.0}, "ground_state": {"method": "r²SCAN+rVV10", "program": "dft", "energy_above_hull_meV_per_atom": 19, "magnetic_order": "none"}, "notes_on_the_results": {"notes": ["Every transition is moved up by 0.42 eV, which makes the least direct gap 4.72 eV, as in HSE06. The band gap in HSE06 is 4.48 eV, and without phonons nothing is absorbed between the two.", "The transition across r²SCAN+rVV10's least direct gap, at Γ, is allowed: its Kane energy 2|p|²/m is 3.68 eV, as a mean over polarisations (5.5 across c and 0.00 along c). That is summed over the 2 transitions within about 0.03 eV of the lowest. Another strong transition lies only 0.03 eV higher, and isn't counted.", "The polarisations' onsets lie close together: their spread, from where one reaches 1 per μm to where all do, is 0.03 eV.", "Up to 12 eV, the mean ε₂, smoothed by 0.1 eV, has a peak of 5.7 at 8.4 eV.", "Spin–orbit coupling, which is left out, narrows the band gap by 0.10 eV, and may move the onsets by as much."]}, "run_times": {"this_property": ["HSE06 single point with band energies (12 atoms, 25 k-points, bands at 5 k-points): 22 s on 16 vCPUs (Intel Xeon).", "r²SCAN+rVV10 single point with independent-particle optics (12 atoms, 49 k-points, 118 bands, k·p interpolation between the k-points): 46 s on 4 vCPUs (Intel Xeon).", "r²SCAN+rVV10 single point with independent-particle optics (12 atoms, 49 k-points, 1 k-point for the optics, 33 empty bands): 31 s on 4 vCPUs (Intel Xeon).", "Together these used 11 vCPU-minutes."]}}